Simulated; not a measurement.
{"series": "Loss of OEt from Mo(OEt)Z5 as a radical, in the gas", "what_changes": "the ligand Z, which stays", "about": "These values are gathered from the members' own records, and the series may have further members that aren't given here. A pair of members is compared in the methods that have both. The methods disagree on it if two put it in opposite orders, each by more than any stated margin, and it's otherwise too close to tell if one is within that margin. Signs are counted likewise. A percentage is null where the mean size is within the margin. Agreement between methods doesn't show that they're right.", "quantities": [{"quantity": "the reaction's enthalpy at 298 K, in kJ/mol", "methods_and_checks": ["Single points, in Gaussian bases, on PBE0-D3(BJ) structures, with shared vibrational and spin–orbit terms. CCSD(T) is in a triple-zeta basis, with MP2's correction to quadruple zeta. A member may never have been made. The check that follows covers only the members that are marked as within it. On 30 measured transition metals' bond enthalpies (nearly all to F, Cl or methyl, and none of them to Zr or Hf), ωB97M-V is off by a mean of 18 kJ/mol (4.8%), and passes the marks that were set beforehand."], "members": [{"member": "MoF5(OEt) (Z = F)", "note": "ωB97M-V's reaction energy is 32 kJ/mol below CCSD(T)'s 293 (both electronic), so the main value is unsure.", "ωB97M-V": 244.2, "PBE0-D3(BJ)": 253.0, "r²SCAN-D4": 291.1, "ωB97M(2)": 278.2, "CCSD(T)": 275.9}, {"member": "MoCl5(OEt) (Z = Cl)", "note": "ωB97M-V's reaction energy is 40 kJ/mol below CCSD(T)'s 216 (both electronic), so the main value is unsure.", "ωB97M-V": 161.0, "PBE0-D3(BJ)": 178.3, "r²SCAN-D4": 210.8, "ωB97M(2)": 210.6, "CCSD(T)": 200.9}, {"member": "Mo(OEt)6 (Z = OEt, ethoxo)", "ωB97M-V": 201.8, "PBE0-D3(BJ)": 202.0, "r²SCAN-D4": 245.8, "ωB97M(2)": 237.2}], "agreement": {"margin": 4.0, "all methods": {"on_each_member's_sign": {"agree": 3, "disagree": 0}, "on_each_pair's_order": {"agree": 3, "disagree": 0}}, "PBE0-D3(BJ) against ωB97M-V": {"on_each_member's_sign": {"agree": 3, "disagree": 0}, "on_each_pair's_order": {"agree": 3, "disagree": 0}, "mean_difference": 8.77, "mean_absolute_difference_as_percent_of_the_mean_size": 4.3, "mean_absolute_difference_in_changes_between_members_as_percent_of_their_mean_size": 20.6}, "r²SCAN-D4 against ωB97M-V": {"on_each_member's_sign": {"agree": 3, "disagree": 0}, "on_each_pair's_order": {"agree": 3, "disagree": 0}, "mean_difference": 46.9, "mean_absolute_difference_as_percent_of_the_mean_size": 23.2, "mean_absolute_difference_in_changes_between_members_as_percent_of_their_mean_size": 7.0}, "ωB97M(2) against ωB97M-V": {"on_each_member's_sign": {"agree": 3, "disagree": 0}, "on_each_pair's_order": {"agree": 3, "disagree": 0}, "mean_difference": 39.7, "mean_absolute_difference_as_percent_of_the_mean_size": 19.6, "mean_absolute_difference_in_changes_between_members_as_percent_of_their_mean_size": 18.7}, "CCSD(T) against ωB97M-V": {"on_each_member's_sign": {"agree": 2, "disagree": 0}, "on_each_pair's_order": {"agree": 1, "disagree": 0}, "mean_difference": 35.8, "mean_absolute_difference_as_percent_of_the_mean_size": 17.7, "mean_absolute_difference_in_changes_between_members_as_percent_of_their_mean_size": 9.9}}}, {"quantity": "the length of the bond that breaks, in Å", "methods_and_checks": ["Relaxed in PBE0-D3(BJ), in the DFT code. On 33 measured gas-phase bond lengths, PBE0-D3(BJ) is off by a mean of 0.009 Å (0.5%), and passes the marks that were set beforehand."], "members": [{"member": "MoF5(OEt) (Z = F)", "PBE0-D3(BJ)": 1.793}, {"member": "MoCl5(OEt) (Z = Cl)", "PBE0-D3(BJ)": 1.8}, {"member": "Mo(OEt)6 (Z = OEt, ethoxo)", "PBE0-D3(BJ)": 1.899}]}]}